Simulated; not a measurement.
{"formula": "MgNb2O6", "space_group": "Pbcn", "property": "the electronic and static permittivities, Born charges and optical vibrations at Γ", "method": {"name": "the dielectric response, starting from the crystal as relaxed in r²SCAN", "program": "our DFT code", "run_in": "r²SCAN", "as_run": ["Our DFT code calculated the response to a field and the vibrations at Γ by perturbation theory in r²SCAN, for the relaxed crystal. The k-mesh may be coarse for the vibrations. It wasn't refined further, since a small error in their forces would change the static permittivity by under 4%."], "by_quantity": ["birefringence: r²SCAN, of the electrons alone, at long wavelengths; in size", "refractive index: r²SCAN, of the electrons alone, at long wavelengths"], "in_general": "Perturbation theory gives the electronic permittivity and, except in most magnets, the Born charges. Where it can't take the ground state's functional, another stands in. Harmonic vibrations give the ions' part. Against measurements, r²SCAN's electronic permittivity was typically 5% off (HSE06's 2%), at worst 31% high or 66% low, and the top frequency 3%. Across 120 crystals, r²SCAN's static permittivity was typically 4% off below 20, and 21% above. Our DFT code gives the electrons' response and force constants. A repeat uses VASP. Our own scripts take slopes where runs give only forces or Berry phases, impose symmetry and sum rules, find the modes, and apply Gonze and Lee's formulas."}, "notes": ["Our DFT code calculated the response to a field and the vibrations at Γ by perturbation theory in r²SCAN, for the relaxed crystal. The k-mesh may be coarse for the vibrations. It wasn't refined further, since a small error in their forces would change the static permittivity by under 4%."], "values": {"electronic_permittivity": 4.56, "static_permittivity": 21.7, "refractive_index": 2.135, "birefringence": 0.2, "lowest_optical_vibration_at_Γ_in_cm⁻¹": 75, "highest_vibration_at_Γ_without_the_longitudinal_shift_in_cm⁻¹": 907, "highest_vibration_at_Γ_with_the_longitudinal_shift_in_cm⁻¹": 907}, "structure": {"cell": {"a": 14.218, "b": 5.716, "c": 5.028}, "sites": [["Mg", "4c", 0, 0.1655, 0.25], ["Nb", "8d", 0.1597, 0.3161, 0.748], ["O", "8d", 0.0793, 0.1154, 0.5904], ["O", "8d", 0.0958, 0.3948, 0.0714], ["O", "8d", 0.2444, 0.375, 0.4202]], "relaxed_in": "r²SCAN", "starting_structure": "a measured one from the Crystallography Open Database"}, "notes_on_the_results": {"notes": ["Electronic permittivity ε∞, with the ions held: 4.19 along a, 4.43 along b and 5.05 along c, with a mean of 4.56. Well below the gap and above the vibrations, the mean gives a refractive index of 2.135, and the birefringence is 0.200.", "Born charges in e, as means over directions: Mg +2.74 (principal values +2.29, +2.41 and +3.51), Nb +5.79 (principal values +4.53, +5.82 and +7.01), O1 −2.16 (principal values −3.82, −1.38 and −1.27), O2 −2.47 (principal values −4.10, −2.12 and −1.18), O3 −2.53 (principal values −4.32, −2.39 and −0.87).", "Static permittivity, with the ions free and the cell held: 13.9 along a, 19.6 along b and 31.6 along c, with a mean of 21.7. Of the 17.2 that the ions add to the mean, 2.57 comes from the vibration at 228 cm⁻¹ (kinetic energy 65% O, 20% Nb and 15% Mg), 1.68 from that at 166 cm⁻¹ (73% Nb and 22% O) and 1.49 from that at 218 cm⁻¹ (85% O and 11% Mg). The lowest vibration that adds 0.1 or more is at 136 cm⁻¹ (88% Nb), and adds 0.90. The polar vibrations' mean frequency, weighted by what each adds and taken over inverse squares, is 238 cm⁻¹.", "Optical vibrations at Γ, without the longitudinal shift, run from 75 to 907 cm⁻¹, and number 105. The lowest one's kinetic energy is 75% Nb and 24% O, and the highest one's 87% O and 13% Nb. With the field that a long polar wave brings, the polar vibrations reach 905 cm⁻¹ at most, so the highest frequency is still the 907 of one that isn't polar."]}, "run_times": {"this_calculation": ["Our DFT code, r²SCAN DFPT Γ-point phonons, permittivity and Born charges with their ground state (36 atoms, 24 k-points, further k-points of its own for the field's response): 1.8 min on 16 vCPUs (Intel Xeon)."]}}